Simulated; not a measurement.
{"material": "Ge/Si₀.₄₆₈₇₅Ge₀.₄₀₆₂₅Sn₀.₁₂₅ on Ge(001)", "family": "junctions of silicon, germanium and tin", "design": {"substrate": "Ge", "face": "001", "first": "Ge", "second": "Si0.46875Ge0.40625Sn0.125"}, "junction": "Ge/Si₀.₄₆₈₇₅Ge₀.₄₀₆₂₅Sn₀.₁₂₅ on Ge(001)", "substrate": "Ge", "face": "001", "method": "VASP. Each layer is strained to the substrate's lattice and relaxed in r²SCAN+rVV10. Its band edges are HSE06's, plus the shift that spin–orbit coupling gives the valence edge in r²SCAN. A superlattice of the two, relaxed in r²SCAN, lines them up. An alloy's conduction edge is the centre of its lowest unfolded valley. Its valence edge comes from the centre of its cell's three top levels, split again by the standard three-band formula, with its parents' calculated splitting under this strain and the cell's own strength of spin–orbit coupling.", "check_against_measurements": {"summary": "Against 19 measured junctions on (001), the barrier for holes missed by 0.10 eV on average, which passed narrowly. Most were measured by only one laboratory each, 17 have pure silicon as one side, and only three differ in tin, by up to 10%. The four barriers for electrons all join silicon to alloys with at most 35% germanium, so those in germanium-rich or tin alloys are unchecked, as are junctions of germanium with its tin alloys, the (110) face and the gaps.", "properties": {"barrier for holes": {"bar": "met", "least_change_taken_as_resolved": "0.2 eV"}, "barrier for electrons": {"bar": "missed, with only four measured junctions against the six needed, though those were 0.05 eV off on average", "least_change_taken_as_resolved": "0.2 eV"}}}, "limits": "The atoms are at rest and the interfaces abrupt. Each layer is taken as coherent and uniform, whether or not it could be grown so. This method's gaps are mostly too small, by up to about 0.3 eV in cubic III–V compounds, 0.5 in cubic II–VI ones and 0.9 in ZnO, so it can close a narrow gap that is really open. Against the centre of the top levels in cells of 256 atoms, in r²SCAN without spin–orbit coupling, an alloy's valence edge was mostly within 0.04 eV, but up to 0.12 too low in alloys of very unlike anions, whose highest, partly localised level lay up to 0.18 above it. The small cell also mixes the valleys, so the conduction edge can lie 0.3 eV above the cell's lowest level, and is then uncertain by about 0.1.", "definition": "A barrier is the step in energy that a carrier meets in passing from the first layer into the second, as the mean of the superlattice's two interfaces. For electrons it is the second layer's conduction edge less the first's, and for holes the first layer's valence edge less the second's.", "barriers_eV": {"HSE06": {"electrons": -0.122, "holes": 0.187}, "HSE06 with spin–orbit coupling": {"electrons": -0.122, "holes": 0.196}}, "alignment_as_calculated": "of type II, with electrons in the second layer and holes in the first, whose edges lie 0.59 eV apart, though its smaller barrier is near enough to zero for the method's error to change the type", "first_layer": {"material": "Ge", "cell": "four atoms", "unstrained_a_by_Vegards_law_A": 5.65, "mean_strain_in_plane_percent": 0.0, "strain_along_growth_axis_percent": 0.0, "mean_tensile_stress_in_plane_GPa": -0.0, "mean_bond_lengths_A": {"Ge–Ge": 2.447}, "band_gap_eV": {"HSE06": 0.812, "HSE06 with spin–orbit coupling": 0.716}, "HSE06_valleys_above_conduction_edge_eV": {"L": [-0.0, -0.0, 0.0, 0.0], "Γ": [0.09], "Δ": [0.24, 0.24, 0.24], "X": [0.44, 0.44, 0.44]}, "r2SCAN_splitting_of_top_two_valence_bands_eV": 0.0, "structure_before_relaxing": {"cell_A": [[3.995, 0.0, 0.0], [0.0, 3.995, 0.0], [0.0, 0.0, 5.65]], "symbols": ["Ge", "Ge", "Ge", "Ge"], "positions_A": [[0.0, 0.0, 0.706], [1.998, 0.0, 2.119], [1.998, 1.998, 3.531], [0.0, 1.998, 4.944]]}, "structure_after_relaxing": {"cell_A": [[3.995, 0.0, 0.0], [0.0, 3.995, 0.0], [0.0, 0.0, 5.65]], "symbols": ["Ge", "Ge", "Ge", "Ge"], "positions_A": [[0.0, 0.0, 0.706], [1.998, 0.0, 2.119], [1.998, 1.998, 3.531], [0.0, 1.998, 4.944]]}}, "second_layer": {"material": "Si0.46875Ge0.40625Sn0.125", "cell": "one special quasirandom structure of 32 atoms", "unstrained_a_by_Vegards_law_A": 5.658, "mean_strain_in_plane_percent": -0.14, "strain_along_growth_axis_percent": -0.12, "mean_tensile_stress_in_plane_GPa": -0.0, "mean_bond_lengths_A": {"Ge–Ge": 2.457, "Ge–Sn": 2.577, "Si–Ge": 2.414, "Si–Si": 2.373, "Si–Sn": 2.556, "Sn–Sn": 2.699}, "band_gap_eV": {"HSE06": 0.878, "HSE06 with spin–orbit coupling": 0.79}, "HSE06_valleys_above_conduction_edge_eV": {"Δ": [0.08, 0.09, 0.0], "X": [0.15, 0.15, 0.04], "L": [0.31, 0.32, 0.3, 0.34], "Γ": [1.01]}, "splitting_of_top_two_valence_bands_from_its_parents_under_this_strain_eV": 0.013, "small_cells_own_highest_level_above_the_valence_edge_eV": 0.049, "structure_before_relaxing": {"cell_A": [[7.99, 0.0, 0.0], [0.0, 7.99, 0.0], [0.0, 0.0, 11.331]], "symbols": ["Si", "Si", "Ge", "Si", "Ge", "Si", "Ge", "Ge", "Si", "Sn", "Ge", "Ge", "Si", "Ge", "Si", "Si", "Ge", "Si", "Ge", "Ge", "Ge", "Si", "Si", "Si", "Si", "Si", "Sn", "Sn", "Ge", "Ge", "Si", "Sn"], "positions_A": [[0.0, 0.0, 0.708], [1.998, 0.0, 2.125], [1.998, 1.998, 3.541], [0.0, 1.998, 4.957], [0.0, 0.0, 6.374], [1.998, 0.0, 7.79], [1.998, 1.998, 9.206], [0.0, 1.998, 10.623], [0.0, 3.995, 0.708], [1.998, 3.995, 2.125], [1.998, 5.993, 3.541], [0.0, 5.993, 4.957], [0.0, 3.995, 6.374], [1.998, 3.995, 7.79], [1.998, 5.993, 9.206], [0.0, 5.993, 10.623], [3.995, 0.0, 0.708], [5.993, 0.0, 2.125], [5.993, 1.998, 3.541], [3.995, 1.998, 4.957], [3.995, 0.0, 6.374], [5.993, 0.0, 7.79], [5.993, 1.998, 9.206], [3.995, 1.998, 10.623], [3.995, 3.995, 0.708], [5.993, 3.995, 2.125], [5.993, 5.993, 3.541], [3.995, 5.993, 4.957], [3.995, 3.995, 6.374], [5.993, 3.995, 7.79], [5.993, 5.993, 9.206], [3.995, 5.993, 10.623]]}, "structure_after_relaxing": {"cell_A": [[7.99, 0.0, 0.0], [0.0, 7.99, 0.0], [0.0, 0.0, 11.303]], "symbols": ["Si", "Si", "Ge", "Si", "Ge", "Si", "Ge", "Ge", "Si", "Sn", "Ge", "Ge", "Si", "Ge", "Si", "Si", "Ge", "Si", "Ge", "Ge", "Ge", "Si", "Si", "Si", "Si", "Si", "Sn", "Sn", "Ge", "Ge", "Si", "Sn"], "positions_A": [[-0.0, 0.016, 0.667], [1.924, 0.053, 2.1], [1.949, 1.898, 3.629], [-0.011, 2.003, 4.989], [-0.009, 0.062, 6.419], [1.962, 0.018, 7.832], [2.001, 1.972, 9.227], [-0.026, 1.976, 10.575], [-0.097, 3.995, 0.551], [1.97, 3.966, 2.065], [1.899, 6.116, 3.5], [0.046, 5.991, 5.054], [0.012, 3.942, 6.349], [1.932, 3.969, 7.804], [1.869, 6.01, 9.131], [-0.025, 6.023, 10.569], [3.975, 0.13, 0.773], [6.047, 0.118, 2.017], [6.058, 1.993, 3.517], [4.019, 1.967, 4.974], [4.006, 0.093, 6.549], [6.031, 0.031, 7.834], [5.997, 1.955, 9.201], [4.026, 1.988, 10.553], [4.105, 3.851, 0.653], [6.034, 3.859, 1.975], [6.078, 5.975, 3.382], [3.938, 6.026, 5.027], [3.986, 3.905, 6.465], [6.058, 3.96, 7.804], [6.116, 6.031, 9.102], [4.012, 5.992, 10.558]]}}, "superlattice_before_relaxing": {"cell_A": [[7.99, 0.0, 0.0], [0.0, 7.99, 0.0], [0.0, 0.0, 33.904]], "symbols": ["Ge", "Ge", "Ge", "Ge", "Ge", "Ge", "Ge", "Ge", "Ge", "Ge", "Ge", "Ge", "Ge", "Ge", "Ge", "Ge", "Ge", "Ge", "Ge", "Ge", "Ge", "Ge", "Ge", "Ge", "Ge", "Ge", "Ge", "Ge", "Ge", "Ge", "Ge", "Ge", "Ge", "Ge", "Ge", "Ge", "Ge", "Ge", "Ge", "Ge", "Ge", "Ge", "Ge", "Ge", "Ge", "Ge", "Ge", "Ge", "Si", "Si", "Ge", "Si", "Ge", "Si", "Ge", "Ge", "Si", "Sn", "Ge", "Ge", "Si", "Ge", "Si", "Si", "Ge", "Si", "Ge", "Ge", "Ge", "Si", "Si", "Si", "Si", "Si", "Sn", "Sn", "Ge", "Ge", "Si", "Sn", "Si", "Si", "Ge", "Si", "Si", "Sn", "Ge", "Ge", "Ge", "Si", "Ge", "Ge", "Si", "Si", "Sn", "Sn"], "positions_A": [[7.99, 7.99, 0.706], [1.998, 7.99, 2.119], [1.998, 1.998, 3.531], [7.99, 1.998, 4.944], [7.99, 7.99, 6.356], [1.998, 7.99, 7.769], [1.998, 1.998, 9.181], [7.99, 1.998, 10.594], [7.99, 7.99, 12.006], [1.998, 7.99, 13.419], [1.998, 1.998, 14.831], [7.99, 1.998, 16.244], [7.99, 3.995, 0.706], [1.998, 3.995, 2.119], [1.998, 5.993, 3.531], [7.99, 5.993, 4.944], [7.99, 3.995, 6.356], [1.998, 3.995, 7.769], [1.998, 5.993, 9.181], [7.99, 5.993, 10.594], [7.99, 3.995, 12.006], [1.998, 3.995, 13.419], [1.998, 5.993, 14.831], [7.99, 5.993, 16.244], [3.995, 7.99, 0.706], [5.993, 7.99, 2.119], [5.993, 1.998, 3.531], [3.995, 1.998, 4.944], [3.995, 7.99, 6.356], [5.993, 7.99, 7.769], [5.993, 1.998, 9.181], [3.995, 1.998, 10.594], [3.995, 7.99, 12.006], [5.993, 7.99, 13.419], [5.993, 1.998, 14.831], [3.995, 1.998, 16.244], [3.995, 3.995, 0.706], [5.993, 3.995, 2.119], [5.993, 5.993, 3.531], [3.995, 5.993, 4.944], [3.995, 3.995, 6.356], [5.993, 3.995, 7.769], [5.993, 5.993, 9.181], [3.995, 5.993, 10.594], [3.995, 3.995, 12.006], [5.993, 3.995, 13.419], [5.993, 5.993, 14.831], [3.995, 5.993, 16.244], [7.99, 0.016, 17.617], [1.924, 0.053, 19.05], [1.949, 1.898, 20.579], [7.979, 2.003, 21.939], [7.981, 0.062, 23.369], [1.962, 0.018, 24.782], [2.001, 1.972, 26.177], [7.964, 1.976, 27.525], [7.894, 3.995, 17.501], [1.97, 3.966, 19.015], [1.899, 6.116, 20.45], [0.046, 5.991, 22.004], [0.012, 3.942, 23.299], [1.932, 3.969, 24.754], [1.869, 6.01, 26.081], [7.966, 6.023, 27.519], [3.975, 0.13, 17.723], [6.047, 0.118, 18.967], [6.058, 1.993, 20.467], [4.019, 1.967, 21.924], [4.006, 0.093, 23.499], [6.031, 0.031, 24.784], [5.997, 1.955, 26.151], [4.026, 1.988, 27.503], [4.105, 3.851, 17.603], [6.034, 3.859, 18.925], [6.078, 5.975, 20.332], [3.938, 6.026, 21.977], [3.986, 3.905, 23.415], [6.058, 3.96, 24.754], [6.116, 6.031, 26.052], [4.012, 5.992, 27.508], [7.99, 0.016, 28.92], [1.924, 0.053, 30.353], [1.949, 1.898, 31.882], [7.979, 2.003, 33.242], [7.894, 3.995, 28.803], [1.97, 3.966, 30.318], [1.899, 6.116, 31.753], [0.046, 5.991, 33.307], [3.975, 0.13, 29.026], [6.047, 0.118, 30.27], [6.058, 1.993, 31.77], [4.019, 1.967, 33.227], [4.105, 3.851, 28.906], [6.034, 3.859, 30.227], [6.078, 5.975, 31.635], [3.938, 6.026, 33.28]]}, "superlattice_after_relaxing": {"cell_A": [[7.99, 0.0, 0.0], [0.0, 7.99, 0.0], [0.0, 0.0, 33.904]], "symbols": ["Ge", "Ge", "Ge", "Ge", "Ge", "Ge", "Ge", "Ge", "Ge", "Ge", "Ge", "Ge", "Ge", "Ge", "Ge", "Ge", "Ge", "Ge", "Ge", "Ge", "Ge", "Ge", "Ge", "Ge", "Ge", "Ge", "Ge", "Ge", "Ge", "Ge", "Ge", "Ge", "Ge", "Ge", "Ge", "Ge", "Ge", "Ge", "Ge", "Ge", "Ge", "Ge", "Ge", "Ge", "Ge", "Ge", "Ge", "Ge", "Si", "Si", "Ge", "Si", "Ge", "Si", "Ge", "Ge", "Si", "Sn", "Ge", "Ge", "Si", "Ge", "Si", "Si", "Ge", "Si", "Ge", "Ge", "Ge", "Si", "Si", "Si", "Si", "Si", "Sn", "Sn", "Ge", "Ge", "Si", "Sn", "Si", "Si", "Ge", "Si", "Si", "Sn", "Ge", "Ge", "Ge", "Si", "Ge", "Ge", "Si", "Si", "Sn", "Sn"], "positions_A": [[7.975, 8.03, 0.715], [1.977, 8.038, 2.155], [1.97, 1.995, 3.614], [7.985, 2.003, 5.025], [7.988, 7.974, 6.388], [2.004, 7.984, 7.786], [2.001, 2.0, 9.193], [7.997, 1.998, 10.612], [8.003, 7.983, 12.015], [2.004, 7.971, 13.443], [2.004, 2.0, 14.81], [7.996, 1.976, 16.199], [8.013, 3.956, 0.678], [1.98, 3.943, 2.157], [1.998, 5.991, 3.517], [7.996, 5.987, 4.95], [7.992, 4.012, 6.396], [2.005, 4.001, 7.789], [2.003, 5.99, 9.199], [7.994, 5.99, 10.604], [7.988, 4.001, 12.024], [1.996, 4.012, 13.435], [1.996, 5.987, 14.892], [7.965, 6.017, 16.3], [4.016, 8.106, 0.817], [6.02, 8.015, 2.182], [6.023, 2.013, 3.587], [4.003, 2.001, 4.97], [4.001, 7.984, 6.367], [5.989, 7.981, 7.793], [5.992, 1.996, 9.202], [3.991, 2.002, 10.615], [3.985, 7.982, 12.01], [5.99, 7.985, 13.395], [5.987, 1.969, 14.814], [3.99, 1.999, 16.227], [3.979, 3.875, 0.764], [6.015, 3.971, 2.118], [5.997, 5.978, 3.533], [3.994, 5.987, 4.943], [3.997, 4.0, 6.373], [5.989, 4.002, 7.795], [5.99, 5.992, 9.206], [3.994, 5.988, 10.609], [3.998, 4.004, 12.03], [5.995, 4.001, 13.448], [5.996, 6.024, 14.84], [4.022, 5.991, 16.287], [8.0, 0.057, 17.65], [1.934, 0.04, 19.062], [1.972, 1.898, 20.571], [7.975, 2.004, 21.905], [7.977, 0.074, 23.355], [1.959, 0.019, 24.763], [2.001, 1.973, 26.152], [7.963, 1.976, 27.498], [7.895, 3.945, 17.546], [1.981, 3.979, 19.031], [1.879, 6.118, 20.47], [0.036, 5.992, 22.017], [0.008, 3.934, 23.282], [1.928, 3.969, 24.733], [1.865, 6.011, 26.055], [7.966, 6.025, 27.489], [3.972, 0.029, 17.706], [6.039, 0.12, 18.962], [6.022, 1.994, 20.461], [4.014, 1.965, 21.938], [4.007, 0.086, 23.493], [6.031, 0.034, 24.771], [5.996, 1.957, 26.131], [4.025, 1.992, 27.472], [4.095, 3.967, 17.587], [6.013, 3.861, 18.926], [6.092, 5.979, 20.326], [3.943, 6.028, 21.96], [3.986, 3.912, 23.405], [6.059, 3.959, 24.736], [6.118, 6.03, 26.028], [4.01, 5.99, 27.476], [7.989, 0.013, 28.886], [1.929, 0.054, 30.305], [1.941, 1.893, 31.834], [7.975, 1.981, 33.2], [7.895, 3.999, 28.766], [1.967, 3.966, 30.279], [1.911, 6.122, 31.702], [0.049, 6.011, 33.231], [3.976, 0.132, 28.984], [6.044, 0.114, 30.228], [6.066, 1.994, 31.715], [4.024, 1.97, 33.149], [4.103, 3.851, 28.873], [6.038, 3.862, 30.183], [6.06, 5.973, 31.595], [3.929, 6.015, 33.257]]}, "run_times": ["r²SCAN+rVV10 relaxation of a strained layer in VASP, 2 runs (4 to 32 atoms): 76 to 1,451 s each on 16 vCPUs (Intel Xeon).", "r²SCAN and HSE06 levels of a strained layer in VASP, 2 runs (4 to 32 atoms): 237 to 2,320 s each on 16 vCPUs (AMD EPYC, Intel Xeon).", "r²SCAN levels of a strained layer, without and with spin–orbit coupling, in VASP, 2 runs (4 to 32 atoms): 44 to 576 s each on 16 vCPUs (AMD EPYC, Intel Xeon).", "r²SCAN relaxation of the superlattice in VASP (96 atoms): 2,093 s on 60 vCPUs (Intel Xeon)."]}